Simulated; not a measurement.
{"formula": "CaCu3Al2", "space_group": "P6/mmm", "property": "electric field gradients and quadrupole couplings", "method": {"name": "r²SCAN", "program": "dft", "known_error": "In our tests on 74 crystals, 83 quadrupole couplings of various elements lay typically 10% from the measured ones, and within 25% four times in five, though small ones can be far off."}, "notes": ["The gradients are for atoms at rest. Vzz is the tensor's principal value of largest size. A coupling is the size of eQVzz/h, for the isotope's tabulated quadrupole moment Q (Stone, IAEA, INDC(NDS)-0833, 2021)."], "caution": "Some of these results are doubtful; see the notes after them.", "values": {"sites": {"Ca": {"Vzz_1e21_V_per_m2": 0.88, "asymmetry": 0.0, "isotope": "43Ca", "quadrupole_coupling_size_MHz": 0.873, "highest_NQR_line_MHz": 0.187}, "Cu": {"Vzz_1e21_V_per_m2": -1.06, "asymmetry": 0.68, "Vzz_axis": "at right angles to c", "isotope": "63Cu", "quadrupole_coupling_size_MHz": 5.62, "highest_NQR_line_MHz": 3.02}, "Al": {"Vzz_1e21_V_per_m2": -2.24, "asymmetry": 0.0, "isotope": "27Al", "quadrupole_coupling_size_MHz": 7.95, "highest_NQR_line_MHz": 2.39}}}, "structure": {"cell": {"a": 5.279, "c": 3.992}, "sites": [["Ca", "1a", 0, 0, 0], ["Cu", "3g", 0.5, 0, 0.5], ["Al", "2c", "1/3", "2/3", 0]], "relaxed_in": "r²SCAN", "starting_structure": "a calculated one from the Open Quantum Materials Database"}, "ground_state": {"method": "r²SCAN", "program": "dft", "energy_above_hull_meV_per_atom": 24, "magnetic_order": "none"}, "notes_on_the_results": {"notes": ["By Löwdin's projections, Cu's d orbitals hold 9.73 electrons, and dxy + dx²−y² − (dxz + dyz)/2 − dz² is +0.02, with z along the axis of Vzz. These counts move charge from anions to cations, so they compare only between sites with like neighbours, and to about 0.03 electron. A positive imbalance makes Vzz more positive, but uneven p orbitals, which aren't counted, often outweigh it.", "At Ca and Al, a coarser mesh of k-points may change the gradient by up to a quarter, or by 0.04 × 10²¹ V/m² where it is small.", "The remaining notes are on the crystal's structure and ground state.", "Another structure of this formula, one built by analogy with a form of CeCu₃Al₂, in space group Cmmm, lies 11 meV per atom below the crystal."]}, "run_times": {"this_property": ["r²SCAN single point with electric field gradients (6 atoms, 5,376 k-points): 8 s on 16 vCPUs (AMD EPYC).", "r²SCAN single point with electric field gradients (6 atoms, 2,304 k-points): 16 s on 4 vCPUs (AMD EPYC).", "r²SCAN single point (6 atoms, 1,300 k-points): 11 s on 4 vCPUs (AMD EPYC).", "Together these used 3.9 vCPU-minutes."]}}